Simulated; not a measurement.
{"formula": "Cs2LiSnBr5", "space_group": "Cmc2_1", "property": "Bader charges", "method": {"name": "r²SCAN+rVV10, with Bader's analysis of the density", "program": "our DFT code", "known_error": "In our tests on over 100 crystals, our DFT code's and VASP's mean charges of an element differed by 0.01 e in the median, and by about 0.3 e at most, in perchlorates, where our DFT code's match a calculation with all the electrons."}, "notes": ["Sites are numbered by element in the order of the structure's list, and are given only where an element's atoms differ by 0.05 e or more.", "A Bader charge is not an oxidation state: in a salt it's usually smaller, and in an alloy it also counts how the atoms share the space.", "Our own script averages the atoms' charges, and gives any maximum of the density on a bond between two like atoms of a non-metal or metalloid to those atoms.", "The values leave out spin–orbit coupling.", "The remaining notes are on the crystal's structure and ground state.", "The gap of a halide in r²SCAN+rVV10 is typically 25 to 35% too narrow, by our tests."], "structure": {"cell": {"a": 4.518, "b": 20.51, "c": 14.019}, "sites": [["Cs", "4a", 0, 0.1026, 0], ["Cs", "4a", 0, 0.1281, 0.3835], ["Li", "4a", 0, 0.4373, 0.2328], ["Sn", "4a", 0, 0.2108, 0.6705], ["Br", "4a", 0, 0.0593, 0.6428], ["Br", "4a", 0, 0.278, 0.031], ["Br", "4a", 0, 0.3126, 0.3128], ["Br", "4a", 0, 0.347, 0.6882], ["Br", "4a", 0, 0.4991, 0.3812]], "relaxed_in": "r²SCAN+rVV10", "starting_structure": "a calculated one from the Alexandria database"}, "values": {"mean_charges_e": {"Cs": 0.84, "Li": 0.9, "Sn": 1.18, "Br": -0.75}, "charges_of_unlike_sites_e": {"Br1": -0.82, "Br2": -0.68, "Br3": -0.72, "Br4": -0.7, "Br5": -0.84}, "mean_basin_volumes_Å3": {"Cs": 38.3, "Li": 4.1, "Sn": 24.0, "Br": 43.4}}, "ground_state": {"method": "r²SCAN+rVV10", "program": "our DFT code", "energy_above_hull_meV_per_atom": 23, "magnetic_order": "none"}, "run_times": {"this_property": ["Our DFT code, r²SCAN+rVV10 single point with Bader charges (18 atoms, 81 k-points): 31 s on 16 vCPUs (Intel Xeon)."]}}